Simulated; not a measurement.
{"material": "amorphous Y₀.₉Si₀.₁O₁.₃₃N₀.₁₅ on GaN", "family": "amorphous insulators on GaN and silicon carbide", "design": {"channel": "GaN", "host": "Y", "guest": "Si", "share": 0.1, "nitrogen": 0.1}, "what": "one cell of amorphous Y₀.₉Si₀.₁O₁.₃₃N₀.₁₅", "formula": "Y36N6O53Si4", "method": "Quenched from the melt with the learned potential PET-MAD, which also gave the vibrations, and relaxed with its cell in r²SCAN (our DFT code). The gap with vibrations is from one snapshot, so its difference from the gap at rest is noisy. A gap is at Γ. It passes over one filled level for every 20 anions, and up to as many empty ones that are spread over fewer than ten atoms. The optical permittivity is from r²SCAN in VASP.", "check_against_measurements": {"summary": "Barriers for holes were compared with 18 photoemission values from three groups, mostly of simple oxides on GaN. A change of insulator within one group's values was 0.63 eV off, against 1.03 eV for predicting no change, but among the metal oxides alone it was hardly better than predicting no change. Barriers for electrons failed the same check (1.6 eV off, no better than no change), and oxynitrides, the interface's own dipole and the other properties are unchecked.", "properties": {"barrier for holes": {"bar": "missed, with an error in a change of 0.63 eV, where 0.5 was allowed and predicting no change gives 1.03", "least_change_taken_as_resolved": "0.65 eV"}}, "failed": {"barrier for electrons": "an error in a change of 1.63 eV, against a bar of 0.50 and 1.60 for predicting no change"}}, "known_limit": "Against 12 measured cases on GaN and SiC, ten of this method's conduction edges were within about 0.8 eV, as often high as low. MgO's was about 3 eV too low, and that of an oxide of Al and Ti 1.5 eV too high. So a change in the barrier for electrons between insulators was no better than predicting none.", "caveats": ["By our own rule, a cell is partly crystallised if its cations' strongest Bragg peak is over half a perfect crystal's. Glassy ones have 0.15 to 0.4 of it, and some lie between.", "The hybrid's gaps of these glasses can miss those of real films by about 2 eV either way. Silica's is 9.9 eV against a measured 8.9 (Afanas'ev and Stesmans, 2000), and MgO's barriers on GaN are 2.3 eV for holes and 0.1 for electrons, against a measured 1.2 and 2.8 (Supardan and colleagues, 2019)."], "quench_ps": 14.1, "partly_crystallised": false, "density_g_cm3": 4.669, "optical_permittivity_zz": 3.774, "gap_ev": {"r2scan": 3.343, "hse06": 4.185, "dielectric_dependent_pbe0": 5.036, "dielectric_dependent_pbe0_with_vibrations": 4.811}, "cations": {"Si": {"anions_around": 4.0, "median_bond_angstrom": 1.687}, "Y": {"anions_around": 5.944, "median_bond_angstrom": 2.293}}, "largest_force_left_ev_angstrom": 0.034, "structure_from_learned_potential": {"lattice_angstrom": [[11.512, 0.0, 0.0], [0.0, 11.512, 0.0], [0.0, 0.0, 11.512]], "sites_fractional": [["Si", 0.5264, 0.4807, 0.059], ["Y", 0.0064, 0.9373, 0.0151], ["Si", 0.8531, 0.2454, 0.6934], ["Y", 0.069, 0.21, 0.8959], ["Y", 0.1255, 0.7103, 0.1969], ["O", 0.324, 0.1531, 0.2003], ["O", 0.1392, 0.3531, 0.9947], ["Y", 0.6786, 0.356, 0.2284], ["O", 0.2286, 0.1397, 0.4486], ["O", 0.6657, 0.9994, 0.5875], ["O", 0.6833, 0.7897, 0.1915], ["O", 0.9369, 0.334, 0.6208], ["O", 0.0727, 0.5842, 0.0613], ["Y", 0.5971, 0.0192, 0.2284], ["O", 0.2972, 0.3898, 0.2468], ["O", 0.5667, 0.6038, 0.001], ["O", 0.3767, 0.1258, 0.962], ["O", 0.8131, 0.7441, 0.8455], ["Y", 0.7793, 0.1305, 0.9821], ["O", 0.3594, 0.6487, 0.9027], ["Y", 0.7473, 0.909, 0.7729], ["O", 0.9148, 0.7759, 0.0795], ["Si", 0.3755, 0.5149, 0.247], ["O", 0.7623, 0.0232, 0.3245], ["Y", 0.2524, 0.768, 0.8083], ["N", 0.4979, 0.7701, 0.4068], ["Y", 0.5167, 0.8798, 0.577], ["Y", 0.9964, 0.7422, 0.4836], ["O", 0.8735, 0.2613, 0.8374], ["O", 0.5512, 0.2094, 0.2584], ["O", 0.9873, 0.0839, 0.4187], ["O", 0.6355, 0.775, 0.6777], ["O", 0.603, 0.0944, 0.0553], ["Y", 0.5267, 0.6733, 0.8032], ["N", 0.1046, 0.1083, 0.0523], ["Y", 0.1666, 0.465, 0.3844], ["Y", 0.425, 0.7472, 0.0645], ["Y", 0.1717, 0.2611, 0.1594], ["O", 0.6638, 0.0782, 0.8292], ["O", 0.1116, 0.1339, 0.7283], ["Y", 0.4005, 0.1875, 0.3865], ["O", 0.8309, 0.2849, 0.1156], ["O", 0.1475, 0.3789, 0.5443], ["O", 0.1624, 0.8573, 0.0976], ["Y", 0.978, 0.6584, 0.9074], ["Y", 0.2391, 0.519, 0.9826], ["Y", 0.5783, 0.1403, 0.6658], ["O", 0.9016, 0.5293, 0.7812], ["Y", 0.2797, 0.0038, 0.079], ["O", 0.0767, 0.8362, 0.851], ["O", 0.8985, 0.0097, 0.8708], ["Y", 0.6031, 0.4176, 0.5913], ["O", 0.02, 0.5692, 0.3137], ["O", 0.0308, 0.8384, 0.3207], ["O", 0.4584, 0.9988, 0.3978], ["O", 0.7177, 0.2874, 0.6767], ["O", 0.1432, 0.5947, 0.8147], ["Y", 0.4613, 0.2342, 0.08], ["Y", 0.0813, 0.2048, 0.5538], ["Y", 0.7811, 0.6453, 0.6683], ["N", 0.5198, 0.4946, 0.2092], ["N", 0.3045, 0.6157, 0.1632], ["O", 0.0361, 0.3296, 0.2768], ["O", 0.8314, 0.5475, 0.0069], ["O", 0.925, 0.5847, 0.5572], ["Y", 0.8679, 0.4591, 0.4225], ["Y", 0.1495, 0.9731, 0.4021], ["Y", 0.0584, 0.5027, 0.6631], ["Y", 0.0231, 0.9613, 0.7182], ["O", 0.4965, 0.2647, 0.5412], ["O", 0.5952, 0.8239, 0.9215], ["O", 0.8822, 0.1162, 0.6428], ["O", 0.6996, 0.5372, 0.4898], ["N", 0.6375, 0.5239, 0.7472], ["O", 0.1526, 0.6204, 0.521], ["O", 0.7852, 0.5179, 0.2607], ["O", 0.8831, 0.8553, 0.633], ["O", 0.3871, 0.743, 0.6651], ["Y", 0.6583, 0.6702, 0.3443], ["Y", 0.8258, 0.9877, 0.4972], ["Si", 0.4203, 0.8714, 0.329], ["Y", 0.7598, 0.436, 0.8738], ["O", 0.6225, 0.3767, 0.0303], ["O", 0.3564, 0.5392, 0.3893], ["O", 0.8078, 0.7826, 0.4122], ["O", 0.7922, 0.2937, 0.3686], ["N", 0.436, 0.9014, 0.1865], ["O", 0.348, 0.8773, 0.9384], ["Y", 0.8963, 0.171, 0.2658], ["Y", 0.3236, 0.6937, 0.4912], ["O", 0.1152, 0.885, 0.5628], ["Y", 0.4975, 0.9954, 0.8997], ["Y", 0.8524, 0.865, 0.241], ["Y", 0.7318, 0.7175, 0.0211], ["Y", 0.9393, 0.4724, 0.1482], ["O", 0.8629, 0.0256, 0.1207], ["O", 0.4074, 0.419, 0.0108], ["O", 0.2826, 0.8377, 0.3635], ["O", 0.4584, 0.0055, 0.7113]]}, "structure_after_r2scan": {"lattice_angstrom": [[11.703, 0.005, -0.203], [0.005, 11.454, 0.085], [-0.203, 0.085, 11.267]], "sites_fractional": [["Si", 0.5155, 0.4915, 0.071], ["Y", 0.0177, 0.9289, 0.0194], ["Si", 0.8456, 0.2538, 0.6866], ["Y", 0.0556, 0.1946, 0.8915], ["Y", 0.1138, 0.7006, 0.2049], ["O", 0.3357, 0.1554, 0.1873], ["O", 0.1454, 0.3361, 0.9776], ["Y", 0.6804, 0.3535, 0.2269], ["O", 0.2232, 0.1455, 0.4362], ["O", 0.6641, 0.9964, 0.5796], ["O", 0.6906, 0.7909, 0.1871], ["O", 0.9325, 0.3372, 0.6119], ["O", 0.0769, 0.5662, 0.0631], ["Y", 0.5957, 0.0264, 0.2309], ["O", 0.3191, 0.3737, 0.2956], ["O", 0.5483, 0.6185, 0.0132], ["O", 0.3822, 0.1253, 0.9514], ["O", 0.8181, 0.7464, 0.8459], ["Y", 0.7843, 0.1284, 0.9795], ["O", 0.3428, 0.6456, 0.9081], ["Y", 0.7419, 0.9056, 0.7668], ["O", 0.9289, 0.7666, 0.086], ["Si", 0.3927, 0.5013, 0.2961], ["O", 0.766, 0.0284, 0.3131], ["Y", 0.247, 0.7676, 0.7965], ["N", 0.5004, 0.7739, 0.3995], ["Y", 0.5108, 0.8828, 0.5732], ["Y", 0.9972, 0.7467, 0.4892], ["O", 0.8714, 0.2647, 0.8338], ["O", 0.5518, 0.2153, 0.257], ["O", 0.9874, 0.0779, 0.4215], ["O", 0.6321, 0.7745, 0.6724], ["O", 0.6086, 0.0999, 0.0526], ["Y", 0.5175, 0.6817, 0.8072], ["N", 0.1143, 0.0977, 0.061], ["Y", 0.1597, 0.4642, 0.3768], ["Y", 0.3802, 0.7431, 0.0822], ["Y", 0.1815, 0.2555, 0.1537], ["O", 0.6724, 0.0776, 0.8261], ["O", 0.1071, 0.1339, 0.723], ["Y", 0.3969, 0.1994, 0.382], ["O", 0.827, 0.2847, 0.1064], ["O", 0.1415, 0.3812, 0.5437], ["O", 0.1957, 0.8263, 0.0926], ["Y", 0.9722, 0.6534, 0.908], ["Y", 0.2239, 0.5059, 0.963], ["Y", 0.5899, 0.1457, 0.656], ["O", 0.8936, 0.5238, 0.7807], ["Y", 0.289, 0.0043, 0.0679], ["O", 0.0772, 0.8333, 0.853], ["O", 0.9225, 0.0251, 0.8764], ["Y", 0.5678, 0.4406, 0.5804], ["O", 0.0054, 0.5605, 0.3134], ["O", 0.0361, 0.8382, 0.3185], ["O", 0.4644, 0.0068, 0.3918], ["O", 0.7142, 0.3038, 0.6718], ["O", 0.1337, 0.5929, 0.8087], ["Y", 0.4658, 0.2372, 0.0698], ["Y", 0.079, 0.2076, 0.5464], ["Y", 0.772, 0.643, 0.6663], ["N", 0.5191, 0.5029, 0.2232], ["N", 0.2883, 0.6046, 0.2577], ["O", 0.0456, 0.3241, 0.2635], ["O", 0.826, 0.5473, 0.0054], ["O", 0.9229, 0.592, 0.5601], ["Y", 0.8577, 0.4623, 0.4312], ["Y", 0.1518, 0.9724, 0.4081], ["Y", 0.0515, 0.4989, 0.6609], ["Y", 0.0205, 0.9604, 0.7179], ["O", 0.4974, 0.2685, 0.5373], ["O", 0.612, 0.8316, 0.905], ["O", 0.8676, 0.1222, 0.6394], ["O", 0.6977, 0.5399, 0.4943], ["N", 0.625, 0.5316, 0.7523], ["O", 0.1546, 0.6216, 0.5098], ["O", 0.7771, 0.5177, 0.2599], ["O", 0.8836, 0.8587, 0.6319], ["O", 0.384, 0.7425, 0.6586], ["Y", 0.6547, 0.6724, 0.3397], ["Y", 0.8211, 0.9905, 0.4937], ["Si", 0.4234, 0.8803, 0.3251], ["Y", 0.7514, 0.4319, 0.8698], ["O", 0.6091, 0.3901, 0.0334], ["O", 0.4243, 0.5172, 0.4433], ["O", 0.8118, 0.7849, 0.4113], ["O", 0.8072, 0.292, 0.361], ["N", 0.4384, 0.9035, 0.1779], ["O", 0.3555, 0.874, 0.9254], ["Y", 0.9061, 0.1693, 0.2594], ["Y", 0.3291, 0.6848, 0.4709], ["O", 0.12, 0.8821, 0.5735], ["Y", 0.5043, 0.9951, 0.8959], ["Y", 0.854, 0.8647, 0.2389], ["Y", 0.726, 0.7142, 0.0182], ["Y", 0.931, 0.4673, 0.1516], ["O", 0.8767, 0.0221, 0.1169], ["O", 0.3941, 0.4284, 0.0291], ["O", 0.2907, 0.8548, 0.3669], ["O", 0.4677, 0.0135, 0.7052]]}, "run_times": ["r²SCAN and HSE06 on the channel's crystal in our DFT code (4 atoms): 11 s on 16 vCPUs (Intel Xeon).", "melt, quench and vibrations of the glass with PET-MAD, 6 runs (99 atoms): 2,158 to 2,741 s each on 4 vCPUs (AMD EPYC).", "r²SCAN relaxation of the glass in our DFT code, 6 runs (99 atoms): 175 to 504 s each on 16 vCPUs (AMD EPYC, Intel Xeon).", "levels of the glass in our DFT code, once with HSE06 and twice with dielectric-dependent PBE0, 6 runs (99 atoms): 181 to 263 s each on 16 vCPUs (AMD EPYC).", "melt and quench of the insulator on the channel with PET-MAD, 10 runs (283 atoms): 1,406 to 5,101 s each on 16 vCPUs (AMD EPYC).", "r²SCAN relaxation of the stack in our DFT code, 10 runs (373 atoms): 335 to 812 s each on 16 vCPUs (AMD EPYC, Intel Xeon)."]}